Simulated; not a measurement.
{"formula": "Ni2Pt8Cu", "space_group": "C2/m", "property": "electric field gradients and quadrupole couplings", "method": {"name": "r²SCAN", "program": "our DFT code", "known_error": "These runs use our DFT code's usual PAW data, as the ground state did."}, "notes": ["The gradients are for atoms at rest. Vzz is the tensor's principal value of largest size. A coupling is the size of eQVzz/h, for the isotope's tabulated quadrupole moment Q (Stone, IAEA, INDC(NDS)-0833, 2021). A site's number counts its element's sites in the structure's order.", "Spin–orbit coupling is left out, which can move the gradients at and beside Pt. In our tests it moved some heavy elements' by next to nothing, and Bi's in Bi₂Se₃ by over half.", "The gradients are those of the magnetic state, whose order, uneven filling of the orbitals or slight distortion can give a site a gradient or an asymmetry that the structure's symmetry forbids. Where it makes a site's atoms differ, the largest is given. An NQR line leaves out the hyperfine field of that order, which would split it.", "The remaining notes are on the crystal's structure and ground state.", "r²SCAN can give a metal moments that are too large, or that the real one lacks, and can choose the wrong order."], "caution": "Some of these results are doubtful; see the notes after them.", "values": {"sites": {"Ni": {"Vzz_1e21_V_per_m2": 4.37, "asymmetry": 0.49, "isotope": "61Ni", "quadrupole_coupling_size_MHz": 17.1, "highest_NQR_line_MHz": 8.89}, "Pt1": {"Vzz_1e21_V_per_m2": 2.67, "asymmetry": 0.6, "Vzz_axis": "along its bonds to Ni and Pt"}, "Pt2": {"Vzz_1e21_V_per_m2": -2.26, "asymmetry": 0.44, "Vzz_axis": "at 51° to its shortest bond (to Ni)"}, "Pt3": {"Vzz_1e21_V_per_m2": -2.63, "asymmetry": 0.44, "Vzz_axis": "at 43° to its shortest bond (to Ni)"}, "Pt4": {"Vzz_1e21_V_per_m2": -2.67, "asymmetry": 0.76, "Vzz_axis": "at 17° to its shortest bond (to Ni)"}, "Cu": {"Vzz_1e21_V_per_m2": -0.32, "asymmetry": 0.61, "isotope": "63Cu", "quadrupole_coupling_size_MHz": 1.71, "highest_NQR_line_MHz": 0.907}}}, "structure": {"cell": {"a": 13.859, "b": 3.86, "c": 6.115, "beta": 106.03}, "sites": [["Ni", "4i", 0.2734, 0, 0.3619], ["Pt", "4i", 0.0971, 0, 0.4568], ["Pt", "4i", 0.181, 0, 0.9209], ["Pt", "4i", 0.3584, 0, 0.8022], ["Pt", "4i", 0.4535, 0, 0.2701], ["Cu", "2a", 0, 0, 0]], "relaxed_in": "r²SCAN", "starting_structure": "a calculated one from the Alexandria database"}, "ground_state": {"method": "r²SCAN", "program": "our DFT code", "energy_above_hull_meV_per_atom": 26, "magnetic_order": "ferromagnetic"}, "notes_on_the_results": {"notes": ["By Löwdin's projections in our DFT code, Pt1's d orbitals hold 9.00 electrons, and dxy + dx²−y² − (dxz + dyz)/2 − dz² is −0.03, with z along the axis of Vzz; Pt3's d orbitals hold 8.98 electrons, and dxy + dx²−y² − (dxz + dyz)/2 − dz² is +0.09, with z along the axis of Vzz; Pt4's d orbitals hold 9.01 electrons, and dxy + dx²−y² − (dxz + dyz)/2 − dz² is 0.00, with z along the axis of Vzz. These counts move charge from anions to cations, so they compare only between sites with like neighbours, and to about 0.03 electron. A positive imbalance makes Vzz more positive, but uneven p orbitals, which aren't counted, often outweigh it.", "The gradient at Pt1, Pt2, Pt3 and Pt4 is what is left of large parts that cancel.", "The gradient at Ni is less sure than the known error says. In our repeats of gradients over 0.3 × 10²¹ V/m² that passed our other checks, our DFT code's and VASP's sizes differed by over a quarter at 17 of 48 sites of Ni, against 4% of the sites of most other elements.", "At Ni and Cu, a coarser mesh of k-points may change the gradient by up to a quarter, or by 0.04 × 10²¹ V/m² where it is small.", "We haven't compared a gradient at Pt1, Pt2, Pt3 and Pt4 with measurement, so the known error doesn't cover it."]}, "run_times": {"this_property": ["Our DFT code, r²SCAN single point with electric field gradients (11 atoms, 1,280 k-points, spin-polarised): 3.5 min on 16 vCPUs (Intel Xeon).", "Our DFT code, r²SCAN single point with electric field gradients on a coarser k-mesh as a check (11 atoms, 600 k-points, spin-polarised): 48 s on 16 vCPUs (Intel Xeon).", "Our DFT code, r²SCAN single point (11 atoms, 588 k-points, spin-polarised): 75 s on 16 vCPUs (AMD EPYC).", "Together these used 88 vCPU-minutes."]}}